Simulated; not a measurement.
{"series": "Ir(acac)3* → Ir(CH3C(O)CC(CH3)O)(acac)2* + H* (acac is acetylacetonate, C5H7O2) on Ir(211)", "what_changes": "the layer that covers the face", "about": "These values are gathered from the members' own records, and the series may have further members that aren't given here. A pair of members is compared in the methods that have both. The methods disagree on it if two put it in opposite orders, each by more than any stated margin, and it's otherwise too close to tell if one is within that margin. Signs are counted likewise. A percentage is null where the mean size is within the margin. Agreement between methods doesn't show that they're right.", "quantities": [{"quantity": "the top above the free molecule, in eV", "methods_and_checks": ["Plane-wave PAW DFT. rev-vdW-DF2 made the structures and vibrations, from starts that learned potentials proposed, and r²SCAN+rVV10, optB88-vdW and RPBE are single points on those structures. optB88-vdW is close kin to rev-vdW-DF2, so their agreement shows little. RPBE has no dispersion, so it binds large fragments too weakly, to the slab and to each other. A star marks what is adsorbed. Energies are electronic, with no zero-point energy unless they say so. PET-MAD ran with D3 dispersion. A covered cell keeps its whole layer, and no barrier to getting through that is counted. Against 15 barriers of small molecules on Ru, Rh, Ir and NiAl, derived from measurements (three are those of functionals that match molecular beams, one of them RPBE), the mean absolute error was 0.41 eV (46% of the mean size) in rev-vdW-DF2, 0.50 (55%) in r²SCAN+rVV10, 0.35 (39%) in optB88-vdW and 0.16 (18%) in RPBE. On average rev-vdW-DF2 put the 7 from the gas 0.56 eV (77%) too low, the 5 splittings on the surface 0.29 eV (31%) too low and the 3 recombinations 0.28 eV (22%) too high. In rev-vdW-DF2, 29 differences between them of over 0.2 eV (0.87 on average) were 58% off, and 86% had the right sign. So rev-vdW-DF2 missed our pass mark (0.2 eV and 25%, with differences under 50% off and 85% right in sign). RPBE met it. Trends between faces are barely tested. No measured case had a halogen, a precursor or a large ligand, or was on Mo or a silicide. That check is of clean faces. Among spectators only two values were checked, water's binding among O on Ru and CO's barrier to burning among O on Rh (with 0.44 of a layer, against the measured 0.5), and the mean absolute error was 0.18 eV (20% of the mean size) in rev-vdW-DF2, 0.33 (37%) in r²SCAN+rVV10, 0.18 (21%) in optB88-vdW and 0.27 (30%) in RPBE. These are too few for a pass."], "members": [{"member": "none", "rev-vdW-DF2": -2.57, "r²SCAN+rVV10": -3.56, "optB88-vdW": -2.55, "RPBE": 1.39}, {"member": "acac*, 2 in the cell, or 1.1 a nm² (acac is acetylacetonate, C5H7O2)", "note": "Its own record lists doubts.", "rev-vdW-DF2": -1.68, "r²SCAN+rVV10": -2.39, "optB88-vdW": -1.88, "RPBE": 1.95}, {"member": "B*, 4 in the cell, or 2.2 a nm²", "note": "Its own record lists doubts.", "rev-vdW-DF2": -1.92, "r²SCAN+rVV10": -2.59, "optB88-vdW": -1.94, "RPBE": 1.02}, {"member": "Si*, 4 in the cell, or 2.2 a nm²", "note": "Its own record lists doubts.", "rev-vdW-DF2": -1.99, "r²SCAN+rVV10": -2.84, "optB88-vdW": -1.93, "RPBE": 1.4}, {"member": "Al*, 8 in the cell, or 4.4 a nm²", "note": "Its own record lists doubts.", "rev-vdW-DF2": -2.64, "r²SCAN+rVV10": -3.44, "optB88-vdW": -2.62, "RPBE": 1.0}, {"member": "CH3*, 10 in the cell, or 5.5 a nm²", "note": "Its own record lists doubts.", "rev-vdW-DF2": -0.11, "r²SCAN+rVV10": -0.71, "optB88-vdW": -0.34, "RPBE": 4.0}, {"member": "CO*, 10 in the cell, or 5.5 a nm²", "note": "Its own record lists doubts.", "rev-vdW-DF2": -1.57, "r²SCAN+rVV10": -2.41, "optB88-vdW": -1.75, "RPBE": 3.15}, {"member": "H*, 10 in the cell, or 5.5 a nm²", "note": "Its own record lists doubts.", "rev-vdW-DF2": -0.97, "r²SCAN+rVV10": -1.7, "optB88-vdW": -0.97, "RPBE": 2.12}, {"member": "NH*, 10 in the cell, or 5.5 a nm²", "note": "Its own record lists doubts. ", "rev-vdW-DF2": -0.42, "r²SCAN+rVV10": -1.12, "optB88-vdW": -0.48, "RPBE": 2.94}, {"member": "O*, 10 in the cell, or 5.5 a nm²", "note": "Its own record lists doubts. ", "rev-vdW-DF2": -0.89, "r²SCAN+rVV10": -1.6, "optB88-vdW": -1.02, "RPBE": 2.6}], "agreement": {"margin": 0.05, "all methods but RPBE": {"on_each_member's_sign": {"agree": 10, "disagree": 0}, "on_each_pair's_order": {"agree": 40, "disagree": 1, "too_close_to_tell": 4}}, "all methods": {"on_each_member's_sign": {"agree": 0, "disagree": 10}, "on_each_pair's_order": {"agree": 34, "disagree": 6, "too_close_to_tell": 5}}, "r²SCAN+rVV10 against rev-vdW-DF2": {"on_each_member's_sign": {"agree": 10, "disagree": 0}, "on_each_pair's_order": {"agree": 43, "disagree": 1, "too_close_to_tell": 1}, "mean_difference": -0.76, "mean_absolute_difference_as_percent_of_the_mean_size": 51.5, "mean_absolute_difference_in_changes_between_members_as_percent_of_their_mean_size": 12.4}, "optB88-vdW against rev-vdW-DF2": {"on_each_member's_sign": {"agree": 10, "disagree": 0}, "on_each_pair's_order": {"agree": 42, "disagree": 0, "too_close_to_tell": 3}, "mean_difference": -0.072, "mean_absolute_difference_as_percent_of_the_mean_size": 6.2, "mean_absolute_difference_in_changes_between_members_as_percent_of_their_mean_size": 12.1}, "RPBE against rev-vdW-DF2": {"on_each_member's_sign": {"agree": 0, "disagree": 10}, "on_each_pair's_order": {"agree": 38, "disagree": 5, "too_close_to_tell": 2}, "mean_difference": 3.63, "mean_absolute_difference_as_percent_of_the_mean_size": 246.1, "mean_absolute_difference_in_changes_between_members_as_percent_of_their_mean_size": 58.4}}}]}